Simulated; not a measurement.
{"formula": "Zr3TiAu4", "space_group": "P4mm", "property": "relaxed structure and formation energy", "method": {"name": "r²SCAN", "program": "our DFT code", "known_error": "On alloys and other crystals with few anions or none in our tests, it missed measured formation enthalpies by 0.05 eV per atom and volumes by 1.5% on average. Its competing phases and elements may have used any of our builds. Put on one zero, their energies agreed within 0.13 meV per atom in nine of ten, but about one magnetic run in fifty ended in another state."}, "notes": ["A learned potential took the relaxation's first steps, and DFT finished it. No distortion of lower symmetry was looked for, except any that an order of spins or orbitals brings, so the crystal may be unstable against one.", "The values with spin–orbit coupling rest on a further run, with no atom moved. All the others leave it out. In our tests on six compounds, our DFT code and VASP differed by 0.01 eV per atom on average in the coupling's effect on the formation energy.", "The hull is built from a list of measured and predicted phases of these elements, in the same method. Most of those were relaxed by a learned potential and then loosely by DFT, which in a few left the potential's cell as it was.", "In our tests the cohesive energies of 22 transition metals missed by 0.4 eV per atom on average, and a compound carries its elements' errors in proportion.", "The states at the Fermi level are averaged over about 0.1 eV.", "A label such as Zr1 counts that element's sites, in the structure's order.", "The formation energy is relative to ω-Zr (lower in r²SCAN than its usual form), ω-Ti (lower in r²SCAN than its usual form) and fcc Au.", "Our list of phases has no other structure of this formula, so none was compared."], "values": {"formation_energy_eV_per_atom": -0.547, "energy_above_hull_meV_per_atom": 41, "cohesive_energy_eV_per_atom": 4.98, "band_gap_eV": 0.0, "states_at_fermi_level_per_eV_per_atom": 0.52, "unenhanced_sommerfeld_coefficient_mJ_per_K2_per_mol_of_atoms": 1.24, "density_g_per_cm3": 12.0, "volume_Å3_per_atom": 19.19, "magnetic_order": "none", "formation_energy_with_spin_orbit_eV_per_atom": -0.571, "band_gap_with_spin_orbit_eV": 0.0, "states_at_fermi_level_with_spin_orbit_per_eV_per_atom": 0.52, "dimensions_of_bonding": 3, "is_polar": true, "nearest_neighbours_Å": {"Zr–Au": 2.81, "Ti–Au": 2.83}, "neighbours": {"Zr1": "6 Au (4 at 2.81, 1 at 2.98 and 1 at 3.30 Å), 4 Zr at 3.11 Å and 4 Ti at 3.50 Å", "Zr2": "6 Au at 2.85 to 3.21 Å, 2 Ti at 3.08 Å and 6 Zr (2 at 3.11 and 4 at 3.50 Å)", "Ti": "6 Au (4 at 2.83, 1 at 2.97 and 1 at 3.31 Å) and 8 Zr (4 at 3.08 and 4 at 3.50 Å)", "Au1": "6 Zr (4 at 2.85, 1 at 2.98 and 1 at 3.30 Å) and 4 Au at 2.97 Å", "Au2": "4 Zr at 2.88 Å, 4 Au at 2.94 Å and 2 Ti at 2.97 and 3.31 Å", "Au3": "4 Zr (2 at 2.81, 1 at 3.07 and 1 at 3.21 Å), 2 Ti at 2.83 Å and 4 Au (2 at 2.94 and 2 at 2.97 Å)"}, "lowest_mixture_of_other_formulas": [{"formula": "Zr7Au10", "space_group": "Cmce", "share_of_atoms": 0.472, "formation_energy_eV_per_atom": -0.652, "structure_is_by_analogy": true}, {"formula": "ZrAu", "space_group": "P4/nmm", "share_of_atoms": 0.361, "formation_energy_eV_per_atom": -0.599, "structure_is_by_analogy": true}, {"formula": "Ti3Au", "space_group": "Pm-3n", "share_of_atoms": 0.167, "formation_energy_eV_per_atom": -0.387, "structure_is_from": "the Materials Project"}], "energy_above_that_mixture_meV_per_atom": 41}, "structure": {"cell": {"a": 4.945, "c": 6.279}, "sites": [["Zr", "1a", 0, 0, 0], ["Zr", "2c", 0.5, 0, 0.2995], ["Ti", "1b", 0.5, 0.5, 0.0059], ["Au", "1a", 0, 0, 0.5252], ["Au", "1b", 0.5, 0.5, 0.5332], ["Au", "2c", 0.5, 0, 0.7877]], "relaxed_in": "r²SCAN", "before_relaxation": {"source": "a calculated one from the Open Quantum Materials Database", "space_group": "P4mm", "cell": {"a": 4.955, "c": 6.319}, "sites": [["Zr", "1a", 0, 0, 0], ["Zr", "2c", 0.5, 0, 0.2938], ["Ti", "1b", 0.5, 0.5, 0.0059], ["Au", "1a", 0, 0, 0.5231], ["Au", "1b", 0.5, 0.5, 0.529], ["Au", "2c", 0.5, 0, 0.786]]}}, "notes_on_the_results": {"notes": ["No lower state came from starting with parallel or opposed spins. The first, coarse run had moments, which died in the relaxation."]}, "run_times": {"relaxation_and_ground_state": ["The learned potential PET-MAD, first guess at the structure, which DFT may not use (8 atoms): 17 s on 4 vCPUs (AMD EPYC).", "Our DFT code, r²SCAN single point, 9 runs: from 11 s (8 atoms, 288 k-points, light settings) to 71 s (16 atoms, 144 k-points, spin-polarised, light settings) on 4 vCPUs (AMD EPYC), summing to 5.0 min.", "Our DFT code, r²SCAN single point (16 atoms, 144 k-points, spin-polarised, light settings): 26 s on 16 vCPUs (AMD EPYC).", "Our DFT code, r²SCAN relaxation, 3 runs (8 atoms): from 16 s (588 k-points, 4 steps) to 26 s (256 k-points, spin-polarised, 5 steps) on 16 vCPUs (AMD EPYC), summing to 67 s.", "Our DFT code, r²SCAN single point with band energies (8 atoms, 288 k-points, bands at 157 k-points): 26 s on 4 vCPUs (AMD EPYC).", "Our DFT code, r²SCAN single point with density of states (8 atoms, 108 k-points, 864-point k-mesh for the density of states): 16 s on 4 vCPUs (AMD EPYC).", "Our DFT code, r²SCAN+SOC single point with density of states (8 atoms, 108 k-points, 864-point k-mesh for the density of states): 17 s on 16 vCPUs (AMD EPYC).", "Together these used 53 vCPU-minutes."]}}